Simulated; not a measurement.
{"material": "amorphous Al₇₆Si₂₄ oxynitride with 37% N", "family": "silicate glasses and oxynitrides", "design": {"base": "Al", "second": "Si", "second_percent": 24, "third": null, "third_percent": 0, "fourth": null, "fourth_percent": 0, "nitrogen": 37}, "nominal_atomic_percent": {"Al": 32.11, "N": 21.37, "O": 36.39, "Si": 10.14}, "method": "One cell of this glass, which learned potentials quenched from the melt and DFT then relaxed. One cell's values scatter about the glass's. Springs kept the hot anions from pairing. So fast a quench leaves more disorder than a real glass has, and the composition may really crystallise or unmix. VASP then calculated the cells in r²SCAN+rVV10 at one k-point, without spin. A cell counts as relaxed if no force is over 0.15 eV/Å. A learned potential proposes how the ions follow a strain or a field, and directions in which it slides are pinned. That can leave one cell's modulus a fifth too high. The moduli are Voigt's averages, an upper bound. Neighbours are counted within 1.32 times the cation's usual distance to its three nearest anions, and their means are over the cations. The mean bond length averages each kind of bond's median. The formation energy is from the elements' crystals and molecules, whose runs had their own cutoff and k-meshes, with no correction. The electrons' responses are plain r²SCAN's. The spectrum is of independent electrons on a finer mesh, with the empty bands raised by HSE06's shift. Tauc's line is fitted where α is 30,000 to 200,000 per cm, and no gap is given where it ends well below the cells' lowest transitions. The index is at 633 nm, from ε∞ in a finite field, with that spectrum's dispersion.", "check_against_measurements": {"summary": "Against measurements on dense films and bulk glasses of oxides and oxynitrides, this method's mean error, and its root-mean-square error in a change, were: density 1% low and 5% (45 cases); Young's modulus 18% low and 21% (29 cases); index 1% high and 3% (34 cases); dielectric constant κ 3% low and 37% (76 cases); Tauc gap 13% low and 23% (31 cases, and 1 with no value). Over amorphous materials of all sorts, they were 1% high and 2% for 50 bond lengths, and 1% high and 13% for 53 coordination numbers. No formation energy or thermal conductivity was compared.", "properties": {"density": {"bar": "met", "least_change_taken_as_resolved": "12%"}, "Young's modulus": {"bar": "missed, with an error in a change of 21% (23% among films), against a bar of 11% and 64% for predicting no change", "least_change_taken_as_resolved": "26%"}, "refractive index": {"bar": "missed, with an error in a change of 4.1% among films, against a bar of 3.5% and 19% for predicting no change", "least_change_taken_as_resolved": "7%"}, "dielectric constant κ": {"bar": "missed, with an error in a change of 37% (45% among films), against a bar of 15% and 90% for predicting no change", "least_change_taken_as_resolved": "57%"}, "Tauc gap": {"bar": "missed, with an error in a change of 23%, against a bar of 9% and 39% for predicting no change", "least_change_taken_as_resolved": "26%"}, "mean bond length": {"bar": "missed, with an error in a change of 2.7% among films, against a bar of 2% and 22% for predicting no change", "least_change_taken_as_resolved": "4%"}, "mean coordination number": {"bar": "missed, with an error in a change of 13% (15% among films), against a bar of 10% and 69% for predicting no change", "least_change_taken_as_resolved": "17%"}}}, "atoms_in_the_cell": {"Al": 34, "N": 22, "O": 38, "Si": 10}, "density_g_per_cm3": 3.009, "youngs_modulus_gpa": 155.866, "mean_coordination": 4.182, "mean_bond_length_angstrom": 1.807, "formation_energy_ev_per_atom": -2.407, "bulk_modulus_gpa": 115.293, "shear_modulus_gpa": 61.139, "failures": [], "structure_from_the_learned_potential": {"cubic_cell_side_angstrom": 10.529, "positions_angstrom": {"Al": [[1.536, 5.197, 6.797], [3.192, 0.991, 3.212], [8.325, 9.118, 7.015], [5.35, 9.084, 7.624], [7.519, 8.183, 4.1], [4.054, 6.469, 5.492], [6.751, 6.438, 6.525], [7.658, 2.622, 9.673], [6.611, 10.442, 10.207], [8.715, 10.119, 1.957], [1.418, 5.644, 9.484], [1.801, 0.415, 5.406], [2.253, 8.724, 3.312], [9.129, 4.495, 6.23], [8.876, 6.718, 8.785], [8.429, 1.647, 7.016], [10.52, 2.891, 8.554], [3.898, 6.65, 8.356], [1.816, 2.971, 0.318], [2.004, 0.208, 8.918], [4.524, 3.99, 6.898], [3.963, 9.902, 0.769], [9.976, 7.444, 2.379], [2.334, 3.362, 4.474], [7.779, 2.331, 4.178], [0.65, 7.888, 8.019], [5.812, 1.604, 6.886], [7.466, 8.217, 0.711], [4.596, 9.507, 5.074], [5.206, 3.563, 4.097], [8.056, 5.276, 3.448], [4.529, 1.974, 9.862], [9.461, 0.007, 9.427], [0.892, 6.134, 4.409]], "N": [[3.054, 10.047, 4.372], [1.507, 1.711, 4.065], [0.57, 7.931, 3.819], [5.754, 9.139, 0.91], [6.298, 1.754, 0.139], [9.898, 5.57, 2.76], [10.415, 0.123, 2.223], [4.993, 5.75, 7.052], [4.72, 0.651, 2.158], [1.637, 2.186, 9.036], [1.899, 4.882, 3.281], [8.27, 8.259, 2.396], [3.634, 3.121, 0.447], [7.248, 0.491, 2.535], [4.389, 2.498, 8.084], [2.63, 3.669, 6.433], [8.286, 9.825, 0.091], [4.536, 5.225, 4.224], [2.41, 9.684, 1.683], [0.613, 2.829, 1.735], [8.656, 8.905, 5.253], [6.504, 2.993, 2.975]], "O": [[7.682, 6.744, 10.186], [3.974, 5.65, 1.549], [5.715, 4.873, 10.33], [4.478, 8.174, 8.83], [9.321, 1.913, 9.508], [7.124, 2.359, 8.001], [1.222, 4.821, 0.52], [0.014, 6.682, 9.316], [0.599, 10.464, 10.153], [5.493, 3.053, 5.784], [0.402, 10.058, 5.659], [2.316, 6.223, 5.535], [9.39, 2.109, 3.691], [5.161, 10.521, 6.368], [9.264, 8.377, 8.317], [6.193, 10.353, 8.558], [9.601, 2.942, 7.014], [2.088, 6.548, 7.984], [8.951, 0.148, 7.698], [6.845, 8.106, 7.182], [0.179, 7.53, 6.363], [3.781, 2.595, 3.779], [7.407, 1.398, 5.652], [7.185, 5.575, 1.938], [3.312, 7.343, 3.356], [1.671, 9.211, 8.263], [0.145, 5.018, 5.629], [2.374, 0.927, 7.012], [8.162, 4.2, 10.233], [5.87, 9.043, 3.835], [8.123, 4.093, 4.83], [3.596, 0.381, 9.879], [4.505, 8.085, 6.03], [3.327, 5.468, 9.619], [0.675, 4.496, 8.307], [8.26, 5.705, 7.339], [0.215, 8.229, 1.019], [7.265, 6.508, 4.7]], "Si": [[6.186, 1.736, 1.915], [5.929, 9.953, 2.454], [2.715, 2.405, 7.632], [0.814, 9.737, 1.122], [0.614, 4.526, 2.092], [0.186, 1.657, 2.938], [7.178, 5.273, 0.381], [10.324, 8.648, 5.227], [4.165, 4.695, 0.288], [3.453, 5.747, 3.057]]}}, "structure_relaxed_by_dft": {"cubic_cell_side_angstrom": 10.527, "positions_angstrom": {"Al": [[1.534, 5.197, 6.801], [3.201, 1.011, 3.22], [8.318, 9.122, 7.015], [5.357, 9.077, 7.625], [7.516, 8.178, 4.103], [4.051, 6.476, 5.487], [6.742, 6.426, 6.52], [7.657, 2.617, 9.661], [6.617, 10.433, 10.205], [8.715, 10.117, 1.958], [1.404, 5.642, 9.485], [1.805, 0.415, 5.41], [2.251, 8.734, 3.311], [9.13, 4.491, 6.227], [8.861, 6.728, 8.776], [8.427, 1.647, 7.01], [10.513, 2.883, 8.559], [3.887, 6.656, 8.355], [1.812, 2.971, 0.32], [2.011, 0.202, 8.924], [4.527, 3.991, 6.899], [3.975, 9.898, 0.775], [9.971, 7.439, 2.381], [2.339, 3.369, 4.477], [7.78, 2.323, 4.17], [0.652, 7.885, 8.015], [5.817, 1.611, 6.871], [7.455, 8.209, 0.724], [4.591, 9.51, 5.078], [5.214, 3.578, 4.099], [8.042, 5.266, 3.448], [4.532, 1.977, 9.863], [9.458, 10.493, 9.411], [0.895, 6.136, 4.418]], "N": [[3.053, 10.056, 4.367], [1.514, 1.713, 4.066], [0.572, 7.927, 3.82], [5.757, 9.141, 0.918], [6.297, 1.753, 0.138], [9.888, 5.567, 2.768], [10.421, 0.115, 2.224], [4.991, 5.754, 7.056], [4.725, 0.656, 2.164], [1.64, 2.18, 9.039], [1.899, 4.882, 3.281], [8.272, 8.261, 2.401], [3.633, 3.12, 0.454], [7.252, 0.502, 2.54], [4.393, 2.495, 8.081], [2.631, 3.664, 6.433], [8.287, 9.813, 0.106], [4.54, 5.238, 4.22], [2.417, 9.68, 1.677], [0.613, 2.828, 1.739], [8.655, 8.91, 5.248], [6.511, 3.012, 2.972]], "O": [[7.665, 6.75, 10.173], [3.952, 5.671, 1.536], [5.704, 4.876, 10.327], [4.481, 8.173, 8.837], [9.314, 1.896, 9.496], [7.119, 2.356, 7.993], [1.217, 4.827, 0.528], [10.526, 6.677, 9.308], [0.599, 10.453, 10.147], [5.497, 3.063, 5.782], [0.408, 10.056, 5.654], [2.318, 6.217, 5.539], [9.393, 2.112, 3.686], [5.165, 10.524, 6.371], [9.264, 8.396, 8.325], [6.224, 10.33, 8.553], [9.603, 2.94, 7.011], [2.079, 6.551, 7.982], [8.954, 0.149, 7.683], [6.849, 8.09, 7.178], [0.171, 7.528, 6.364], [3.792, 2.607, 3.783], [7.403, 1.399, 5.647], [7.189, 5.58, 1.928], [3.302, 7.349, 3.362], [1.679, 9.204, 8.263], [0.146, 5.019, 5.631], [2.372, 0.928, 7.016], [8.16, 4.199, 10.221], [5.874, 9.05, 3.845], [8.12, 4.088, 4.832], [3.601, 0.385, 9.888], [4.502, 8.088, 6.035], [3.311, 5.461, 9.609], [0.677, 4.486, 8.306], [8.256, 5.699, 7.336], [0.229, 8.212, 1.027], [7.258, 6.502, 4.699]], "Si": [[6.186, 1.748, 1.917], [5.936, 9.955, 2.459], [2.719, 2.404, 7.636], [0.82, 9.728, 1.117], [0.608, 4.526, 2.099], [0.193, 1.652, 2.938], [7.173, 5.276, 0.369], [10.319, 8.647, 5.223], [4.151, 4.699, 0.285], [3.452, 5.754, 3.055]]}}, "run_times": ["melt and quench on the learned potential PET-MAD-S 1.6 (with VASP's single points, to correct its pressure), 6 runs (97 to 104 atoms): 6,340 to 9,197 s each on 4 vCPUs (AMD EPYC).", "r²SCAN+rVV10 relaxation in VASP, 6 runs (97 to 104 atoms): 291 to 444 s each on 16 vCPUs (AMD EPYC).", "r²SCAN response to a field in VASP, 4 runs (97 to 102 atoms): 671 to 1,123 s each on 16 vCPUs (AMD EPYC).", "r²SCAN+rVV10 force constants in VASP, 4 runs (97 to 102 atoms): 355 to 1,195 s each on 16 vCPUs (AMD EPYC, Intel Xeon).", "r²SCAN+rVV10 elastic constants in VASP, 6 runs (97 to 104 atoms): 546 to 845 s each on 16 vCPUs (AMD EPYC).", "HSE06 levels in VASP, 4 runs (97 to 102 atoms): 74 to 148 s each on 16 vCPUs (AMD EPYC).", "r²SCAN optical spectrum in VASP, 4 runs (97 to 102 atoms): 403 to 548 s each on 16 vCPUs (AMD EPYC)."]}